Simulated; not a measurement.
{"formula": "CoMnV4O12", "space_group": "P1", "property": "relaxed structure and formation energy", "method": {"name": "r²SCAN+U (U = 2.3 eV on Co, 1.7 eV on Mn and 1 eV on V)", "program": "dft", "known_error": "On oxides and halides with a U in our tests, it missed measured formation enthalpies by 0.03 eV per atom and volumes by 1% on average. Its competing phases and elements may have used any of our builds. Put on one zero, their energies agreed within 0.13 meV per atom in nine of ten, but about one magnetic run in fifty ended in another state."}, "notes": ["A learned potential took the relaxation's first steps, and DFT finished it. No distortion of lower symmetry was looked for, except any that an order of spins or orbitals brings, so the crystal may be unstable against one.", "The hull is built from a list of measured and predicted phases of these elements, in the same method. Most of those were relaxed by a learned potential and then loosely by DFT, which in a few left the potential's cell as it was.", "The energies of the metals with a U, and of O₂, F₂ and Cl₂, each have a shift that is fitted to measured formation enthalpies.", "A label such as V1 counts that element's sites, in the structure's order.", "The formation energy is relative to Co's fitted energy, Mn's fitted energy, V's fitted energy and O₂'s fitted energy.", "Our list of phases has no other structure of this formula, so none was compared.", "In our tests on oxides, the gap in r²SCAN with a U missed measured ones by 0.5 eV on average, and was about as often too wide as too narrow.", "r²SCAN+U can choose the wrong magnetic order, or give one to a crystal that really has none.", "With a U, an order of the d orbitals can distort a crystal far more than it really does."], "caution": "Some of these results are doubtful; see the notes after them.", "values": {"formation_energy_eV_per_atom": -2.231, "energy_above_hull_meV_per_atom": 0, "band_gap_eV": 1.87, "gap_is_direct": false, "least_direct_gap_eV": 1.89, "density_g_per_cm3": 3.43, "volume_Å3_per_atom": 13.7, "magnetic_order": "ferromagnetic", "kind_of_order_is_decided_in_this_method": true, "net_moment_μB_per_formula_unit": 8.0, "dimensions_of_bonding": 3, "is_polar": true, "nearest_neighbours_Å": {"V–O": 1.64, "Co–O": 2.04, "Mn–O": 2.08}, "neighbours": {"Co": "6 O at 2.04 to 2.14 Å [CoO₆ octahedron, angles 81 to 97°]", "Mn": "6 O at 2.08 to 2.20 Å [MnO₆ octahedron, angles 79 to 99°]", "V1, V2, V3 and V4": "4 O at 1.64 to 1.77 Å [VO₄ tetrahedron]", "O1 and O12": "1 V at 1.65 Å and 1 Co at 2.04 to 2.05 Å (V–O–Co 149°)", "O2, O5, O8 and O11": "1 V at 1.69 Å, 1 Co at 2.11 to 2.14 Å and 1 Mn at 2.15 to 2.20 Å", "O3, O4, O9 and O10": "2 V at 1.77 Å (139 to 142° apart)", "O6 and O7": "1 V at 1.64 Å and 1 Mn at 2.08 Å (V–O–Mn 147°)"}, "shortest_distances_of_other_pairs_Å": {"Co–Mn": 3.3, "V–V": 3.31, "Co–V": 3.35, "Mn–V": 3.37}, "lowest_mixture_of_other_formulas": [{"formula": "CoV2O6", "space_group": "C2/m", "share_of_atoms": 0.5, "formation_energy_eV_per_atom": -2.125, "structure_is_from": "the Materials Project"}, {"formula": "MnV2O6", "space_group": "C2/m", "share_of_atoms": 0.5, "formation_energy_eV_per_atom": -2.333, "structure_is_from": "the Materials Project"}], "energy_above_that_mixture_meV_per_atom": -2}, "structure": {"cell": {"a": 5.811, "b": 6.754, "c": 6.766, "alpha": 83.77, "beta": 74.69, "gamma": 74.46}, "sites": [["Co", "1a", 0, 0, 0], ["Mn", "1a", 0.4983, 0.1739, 0.826], ["V", "1a", 0.0076, 0.8804, 0.5231], ["V", "1a", 0.4955, 0.2932, 0.299], ["V", "1a", 0.504, 0.7016, 0.7037], ["V", "1a", 0.99, 0.4761, 0.1225], ["O", "1a", 0.0271, 0.9981, 0.2952], ["O", "1a", 0.1014, 0.286, 0.954], ["O", "1a", 0.2002, 0.4391, 0.2785], ["O", "1a", 0.3021, 0.731, 0.5419], ["O", "1a", 0.381, 0.892, 0.8718], ["O", "1a", 0.474, 0.1716, 0.5248], ["O", "1a", 0.5255, 0.475, 0.8242], ["O", "1a", 0.6161, 0.1259, 0.1079], ["O", "1a", 0.6972, 0.4545, 0.271], ["O", "1a", 0.7994, 0.7225, 0.5608], ["O", "1a", 0.8984, 0.0475, 0.7138], ["O", "1a", 0.9659, 0.7053, 0.0066]], "relaxed_in": "r²SCAN+U (U = 2.3 eV on Co, 1.7 eV on Mn and 1 eV on V)", "before_relaxation": {"source": "a calculated one from the Materials Project", "space_group": "C2", "cell": {"a": 10.154, "b": 9.162, "c": 5.885, "beta": 110.67}, "sites": [["Co", "2a", 0, 0, 0], ["Mn", "2b", 0, 0.1736, 0.5], ["V", "4c", 0.2018, 0.6808, 0.9832], ["V", "4c", 0.203, 0.4976, 0.4869], ["O", "4c", 0.1174, 0.0064, 0.3887], ["O", "4c", 0.1175, 0.1691, 0.9023], ["O", "4c", 0.1372, 0.5903, 0.6939], ["O", "4c", 0.1417, 0.5867, 0.195], ["O", "4c", 0.1434, 0.8541, 0.9576], ["O", "4c", 0.1477, 0.3238, 0.4573]]}}, "notes_on_the_results": {"notes": ["The crystal's structure is within 0.1 Å of space group C2.", "The crystal's relaxation began in space group C2 with 18 atoms in the primitive cell, and didn't keep that symmetry.", "Through its 6 O, Co shares edges with 2 Mn, and corners with 6 V. Through its 6 O, Mn shares edges with 2 Co, and corners with 6 V. Through their 4 O, V1 and V4 each share corners with 2 Co, 1 Mn and 2 V (V–O–V 139 to 142°). Through their 4 O, V2 and V3 each share corners with 1 Co, 2 Mn and 2 V (V–O–V 139 to 142°).", "The CoV₂O₆ in the mixture lies 2 meV per atom below a measured form, which is in space group P-1 (COD 2002873).", "Occupations of the d shells' natural orbitals, out of 1 for each spin, with U = 2.3 eV on Co and 1.7 eV on Mn and 1 eV on V: Co, majority 1.00, 0.99 × 2, 0.98 × 2 and minority 0.99, 0.98, 0.11, 0.10, 0.04; Mn, majority 0.99 × 3, 0.96, 0.95 and minority 0.10, 0.09, 0.03 × 3; V1, majority 0.37, 0.36, 0.33, 0.30 × 2 and minority 0.35, 0.34, 0.32, 0.28, 0.26; V4, majority 0.37, 0.36, 0.33, 0.30 × 2 and minority 0.36, 0.34, 0.32, 0.27, 0.26. Other sites are left out.", "The electrons with a U may settle in several states, and this is the lowest that a search found in this cell. The orbitals with a U have less symmetry than the starting structure, and the atoms were free to follow.", "The band gap is indirect, from a point near k = (0.35, 0.15, 0.16) to a point near k = (0.32, 0.41, 0.37). Both edges of the gap belong to the majority spin. The least direct gap within one spin lies at a point near k = (0.35, 0.32, 0.33). Here k is in the reciprocal axes of the conventional cell."]}, "run_times": {"relaxation_and_ground_state": ["The learned potential PET-OMat, first guess at the structure, which DFT may not use (18 atoms): 8 s on 4 vCPUs (Intel Xeon).", "r²SCAN+U single point, 4 runs (18 atoms, spin-polarised): from 29 s (24 k-points, light settings) to 37 s (36 k-points) on 4 vCPUs (AMD EPYC), summing to 2.2 min.", "r²SCAN+U single point, 26 runs (spin-polarised): from 12 s (18 atoms, 36 k-points, light settings) to 4.0 min (36 atoms, 96 k-points) on 16 vCPUs (AMD EPYC), summing to 15 min.", "r²SCAN+U search for the lowest filling of the orbitals, 3 runs (18 atoms, 12 k-points, spin-polarised, light settings): 36 s to 5.1 min each on 4 vCPUs (AMD EPYC), summing to 9.8 min.", "r²SCAN+U relaxation, 5 runs (18 atoms, spin-polarised): from 19 s (36 k-points, 2 steps) to 84 s (192 k-points, 2 steps) on 16 vCPUs (AMD EPYC), summing to 4.4 min.", "r²SCAN+U single point with band energies, 3 runs (18 atoms, 192 k-points, spin-polarised): from 57 s (bands at 45 k-points) to 88 s (bands at 156 k-points) on 16 vCPUs (AMD EPYC), summing to 3.4 min.", "Together these used 6.9 vCPU-hours."]}}